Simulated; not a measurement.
{"material": "amorphous SiO₂/largely crystalline HfO₂ with an oxide layer of 50% P and 50% Tc", "family": "dipole layers between amorphous silica and largely crystalline hafnia", "design": {"dopant": "P", "codopant": "Tc", "share": 50}, "added_cations_1e14_per_cm2": {"P": 3.63, "Tc": 3.63}, "method": "Learned potentials made this structure. NEP89 quenched the two films, and PET-MAD relaxed them, and then, with every mass set to 25 u, melted the middle of the stack at 5000 K, held it at 3200 K for 4.5 ps, cooled it to 1400 K in 9 ps and then to 100 K, and relaxed it. r²SCAN at 500 eV (PAW, Γ point, dipole correction) then relaxed it for up to 12 steps, towards 0.12 eV/Å. Atoms tagged 0 stayed where the potentials put them, and those tagged 2 moved as one body. The undoped stacks' and crystalline oxides' values were calculated beforehand in the DFT code, with the same PAW files. A threshold shift is the vacuum step of a blank, which is the same stack with a layer of HfO₂, less this stack's. In trials with P alone, no chain of bonds joined the silica to the hafnia in 3 of 16 cells. The shift of such a cell is that of two separate faces with the oxide between them, and not of a bonded gate stack. In trials with Tc alone, no chain of bonds joined the silica to the hafnia in 8 of 11 cells. The shift of such a cell is that of two separate faces with the oxide between them, and not of a bonded gate stack.", "check_against_measurements": "This method missed its check: for six elements, differences between mean shifts were 0.32 V off, where 0.25 was allowed and predicting no change gives 0.44. That supports a large change's direction, and not its size. The other quantities are unchecked. No measured shift was compared for P. No measured shift was compared for Tc.", "limits": "There is no silicon channel, gate metal or fixed charge, and the layer was put at the interface by hand. The potentials have no explicit long-range electrostatics. PET-MAD's energies favour large dipoles more than r²SCAN's do, so it probably exaggerates differences between layers. The slab's free faces can set its gap. The melt's height is fixed by an assumed volume for each oxide, which the added thickness mostly repeats.", "note": "This is one small glass. Its step scatters from glass to glass by 0.6 to 1.2 V, depending on the layer, so only the mean of many is a prediction. A state's shares are as the DFT code divides it among the atoms, and another division would give other shares.", "zero_of_the_shifts": "The blank only adds HfO₂ to HfO₂, which should shift nothing, yet its vacuum step lies 0.26 ± 0.05 V from that of the stack with no layer, for an unknown cause. So the zero of these shifts is unsure by about that much, and those from the blank were mostly more negative than the measured ones.", "r2SCAN": {"vacuum_step_hafnia_less_silica_eV": -0.046, "slab_gap_eV": 0.273, "highest_filled_state_shares": {"O": 0.94, "Si": 0.0, "Hf": 0.06, "P": 0.0, "Tc": 0.0}, "lowest_empty_state_shares": {"O": 0.46, "Si": 0.02, "Hf": 0.0, "P": 0.0, "Tc": 0.52}, "threshold_shift_V": -0.961, "largest_force_left_eV_per_angstrom": 0.068, "dopants": {"P": {"effective_coordination_number": 3.82, "oxygen_bond_angstrom": 1.538, "share_of_its_oxygens_on_Si": 0.13, "share_of_its_oxygens_on_Hf": 0.53}, "Tc": {"effective_coordination_number": 4.05, "oxygen_bond_angstrom": 1.744, "share_of_its_oxygens_on_Si": 0.21, "share_of_its_oxygens_on_Hf": 0.26}}, "Si_O_Si_bridges": 45, "oxygens_on_one_Si": 6, "O_O_bonds": 0}, "structure_from_the_learned_potentials": {"cell_angstrom": [10.5, 10.5, 31.0], "elements": "O Si O Si O O O O O O Si O Si O O O O Si O Si O O O Si O O Si O O O O Si Si Si O O Si O Si O O O O O O O Si Si Si O Si O Si Si O Si O O O O Si O Si Si O O O O O O Si O O Hf O O Hf Hf Hf Hf O Hf O O Hf O Hf Hf Hf Hf O Hf O O O Hf O O Hf Hf O O O O O O O O O O O Hf Hf O O O O O Hf O Hf Hf O Hf Hf O O O Hf O O O O O O O Hf O O O O O O O O O O O O P O O Tc O O P O Tc O O O O O O O Tc O O P O O O Tc P O O", "tags": "01110011101001001010010001100110000011100011000111010000011110111111101121121222211212222111122112211222212212121121222121121112222112111112121111111111111111111111111111111111", "positions_angstrom": [[3.092, 1.121, 7.409], [0.156, 0.94, 12.93], [5.179, 6.127, 9.748], [6.27, 9.642, 10.828], [2.183, 6.984, 5.618], [3.866, 6.94, 7.658], [3.042, 4.119, 13.331], [0.069, 6.372, 10.302], [3.322, 2.696, 9.996], [9.058, 6.115, 8.327], [4.186, 1.221, 9.665], [5.565, 9.463, 7.25], [1.804, 0.98, 8.374], [2.647, 5.935, 9.709], [3.583, 2.873, 5.595], [0.832, 9.074, 6.256], [7.893, 1.434, 9.84], [8.568, 6.41, 6.817], [2.871, 0.211, 9.434], [7.041, 9.083, 7.812], [3.903, 4.361, 7.892], [10.409, 2.827, 16.454], [1.005, 6.893, 7.929], [4.42, 4.039, 6.378], [9.868, 6.897, 5.927], [5.87, 8.169, 11.44], [8.023, 1.41, 11.45], [9.535, 0.22, 5.248], [8.294, 2.97, 7.877], [1.3, 3.762, 11.454], [5.027, 0.202, 10.673], [8.001, 0.454, 5.781], [0.483, 0.132, 5.983], [3.167, 1.306, 5.804], [6.786, 10.088, 5.043], [8.024, 4.979, 6.194], [3.333, 5.729, 13.206], [6.998, 5.642, 11.548], [7.48, 4.2, 11.002], [7.524, 7.674, 7.058], [7.779, 2.079, 5.602], [0.487, 0.898, 7.43], [6.974, 9.159, 9.417], [8.989, 4.337, 10.439], [7.997, 10.326, 7.31], [5.934, 3.531, 6.584], [3.774, 6.914, 6.014], [7.005, 2.424, 8.946], [1.686, 3.342, 12.959], [2.573, 4.338, 16.619], [7.532, 3.424, 6.526], [4.642, 6.065, 12.377], [3.947, 5.738, 8.765], [5.308, 9.598, 5.654], [4.627, 8.132, 5.302], [0.841, 7.464, 6.405], [4.285, 0.281, 5.236], [5.51, 1.713, 8.707], [7.302, 10.477, 11.819], [1.017, 1.852, 9.497], [1.667, 3.23, 9.974], [4.343, 5.45, 5.55], [1.38, 6.955, 9.571], [5.673, 6.555, 11.25], [6.569, 3.785, 9.719], [10.369, 7.503, 13.169], [9.265, 7.272, 17.605], [0.408, 9.918, 12.584], [0.718, 4.248, 9.009], [1.712, 0.873, 5.171], [9.904, 5.184, 9.423], [7.422, 2.865, 11.974], [3.748, 3.088, 23.95], [9.212, 5.64, 18.752], [6.59, 7.984, 16.401], [8.948, 8.335, 25.905], [1.394, 4.83, 20.542], [10.245, 3.083, 25.533], [2.334, 8.336, 24.432], [4.997, 3.084, 25.535], [6.469, 10.084, 24.143], [6.534, 10.076, 21.595], [10.369, 1.53, 22.464], [8.998, 6.583, 23.947], [9.85, 10.242, 22.007], [8.948, 1.337, 25.905], [10.245, 6.583, 25.533], [10.246, 10.083, 25.534], [7.582, 1.334, 24.429], [10.247, 2.615, 18.586], [10.409, 8.185, 22.068], [3.901, 2.964, 21.846], [2.63, 1.527, 22.35], [8.997, 10.083, 23.948], [3.699, 8.337, 25.908], [6.701, 4.685, 20.582], [10.491, 6.578, 20.116], [3.699, 4.84, 25.909], [2.333, 4.837, 24.433], [4.055, 6.857, 21.873], [5.369, 4.924, 18.967], [0.89, 4.834, 25.955], [3.699, 1.337, 25.907], [8.949, 4.836, 25.906], [1.22, 6.586, 24.144], [5.464, 2.952, 20.33], [8.999, 3.084, 23.947], [6.142, 8.333, 25.953], [5.044, 0.862, 21.876], [6.47, 3.083, 24.144], [4.483, 2.721, 17.894], [4.996, 10.083, 25.534], [3.338, 10.199, 21.678], [2.556, 8.298, 22.351], [6.141, 1.334, 25.956], [10.4, 4.941, 21.984], [1.22, 3.084, 24.146], [1.22, 10.086, 24.145], [7.583, 4.834, 24.429], [7.855, 1.026, 22.193], [2.332, 1.335, 24.433], [9.088, 6.714, 21.834], [0.502, 2.909, 20.434], [7.582, 8.334, 24.43], [1.324, 8.183, 20.495], [0.413, 4.587, 18.583], [8.691, 1.309, 18.699], [3.748, 10.085, 23.949], [4.996, 6.583, 25.533], [6.469, 6.584, 24.142], [3.749, 6.587, 23.949], [7.847, 6.349, 20.149], [7.783, 8.428, 22.295], [0.891, 8.334, 25.957], [7.85, 4.741, 22.307], [2.611, 6.513, 20.495], [9.454, 3.153, 21.847], [3.492, 6.304, 14.724], [8.578, 3.783, 19.888], [0.891, 1.333, 25.957], [9.933, 1.55, 14.36], [6.141, 4.833, 25.955], [2.574, 4.549, 22.278], [5.048, 8.596, 21.717], [1.22, 10.14, 21.14], [3.289, 10.276, 17.295], [8.403, 6.325, 15.349], [6.446, 4.707, 15.39], [1.118, 1.188, 18.319], [10.055, 2.967, 15.014], [8.742, 3.806, 14.85], [8.309, 4.655, 17.19], [2.485, 5.964, 16.245], [9.201, 9.798, 20.068], [9.579, 1.447, 11.854], [4.606, 3.569, 19.068], [1.15, 9.077, 18.604], [8.255, 8.031, 16.327], [3.247, 3.765, 19.925], [1.624, 8.256, 10.579], [2.069, 6.419, 12.468], [8.292, 9.608, 17.646], [3.013, 6.871, 17.556], [3.28, 0.936, 19.813], [8.907, 8.975, 15.112], [1.243, 8.152, 12.49], [5.18, 5.188, 21.794], [1.597, 1.72, 12.966], [8.262, 10.354, 18.968], [0.876, 6.341, 15.908], [3.158, 9.086, 19.902], [0.575, 3.764, 14.13], [2.371, 10.434, 18.662], [7.845, 4.901, 15.733], [6.854, 10.28, 19.611], [2.382, 8.674, 13.598]]}, "structure_after_r2SCAN": {"cell_angstrom": [10.5, 10.5, 31.0], "elements": "O Si O Si O O O O O O Si O Si O O O O Si O Si O O O Si O O Si O O O O Si Si Si O O Si O Si O O O O O O O Si Si Si O Si O Si Si O Si O O O O Si O Si Si O O O O O O Si O O Hf O O Hf Hf Hf Hf O Hf O O Hf O Hf Hf Hf Hf O Hf O O O Hf O O Hf Hf O O O O O O O O O O O Hf Hf O O O O O Hf O Hf Hf O Hf Hf O O O Hf O O O O O O O Hf O O O O O O O O O O O O P O O Tc O O P O Tc O O O O O O O Tc O O P O O O Tc P O O", "tags": "01110011101001001010010001100110000011100011000111010000011110111111101121121222211212222111122112211222212212121121222121121112222112111112121111111111111111111111111111111111", "positions_angstrom": [[3.092, 1.121, 7.409], [0.288, 0.71, 12.723], [5.229, 6.12, 9.682], [6.269, 9.602, 10.827], [2.183, 6.984, 5.618], [3.866, 6.94, 7.658], [3.144, 3.908, 13.224], [0.097, 6.35, 10.289], [3.32, 2.667, 9.99], [9.058, 6.115, 8.327], [4.186, 1.193, 9.66], [5.565, 9.463, 7.25], [1.804, 0.98, 8.374], [2.657, 5.865, 9.707], [3.583, 2.873, 5.595], [0.832, 9.074, 6.256], [7.896, 1.388, 9.818], [8.568, 6.41, 6.817], [2.864, 0.192, 9.418], [7.041, 9.083, 7.812], [3.903, 4.361, 7.892], [10.603, 2.242, 16.403], [1.005, 6.893, 7.929], [4.42, 4.039, 6.378], [9.868, 6.897, 5.927], [5.874, 8.116, 11.419], [8.068, 1.346, 11.426], [9.535, 0.22, 5.248], [8.294, 2.97, 7.877], [1.284, 3.704, 11.464], [5.028, 0.167, 10.659], [8.001, 0.454, 5.781], [0.483, 0.132, 5.983], [3.167, 1.306, 5.804], [6.786, 10.088, 5.043], [8.024, 4.979, 6.194], [3.458, 5.512, 13.141], [7.092, 5.631, 11.486], [7.545, 4.156, 10.998], [7.524, 7.674, 7.058], [7.779, 2.079, 5.602], [0.487, 0.898, 7.43], [6.978, 9.136, 9.413], [9.034, 4.284, 10.389], [7.997, 10.326, 7.31], [5.934, 3.531, 6.584], [3.774, 6.914, 6.014], [7.006, 2.394, 8.948], [1.78, 3.123, 12.892], [3.079, 3.942, 16.543], [7.532, 3.424, 6.526], [4.709, 5.872, 12.24], [3.947, 5.738, 8.765], [5.308, 9.598, 5.654], [4.627, 8.132, 5.302], [0.841, 7.464, 6.405], [4.285, 0.281, 5.236], [5.506, 1.693, 8.7], [7.311, 10.436, 11.801], [1.006, 1.838, 9.497], [1.667, 3.212, 9.975], [4.343, 5.45, 5.55], [1.416, 6.917, 9.56], [5.739, 6.499, 11.19], [6.587, 3.737, 9.749], [10.427, 7.307, 13.122], [9.49, 6.532, 17.556], [0.498, 9.688, 12.343], [0.75, 4.239, 8.99], [1.712, 0.873, 5.171], [9.928, 5.17, 9.399], [7.531, 2.819, 11.964], [4.098, 2.25, 23.864], [9.526, 4.852, 18.684], [6.807, 7.26, 16.428], [9.299, 7.497, 25.819], [1.725, 4.017, 20.465], [10.596, 2.246, 25.447], [2.684, 7.498, 24.346], [5.348, 2.246, 25.448], [6.819, 9.246, 24.056], [6.858, 9.238, 21.551], [10.711, 0.712, 22.381], [9.348, 5.745, 23.861], [10.2, 9.427, 21.934], [9.298, 0.499, 25.818], [10.596, 5.745, 25.446], [10.597, 9.245, 25.448], [7.933, 0.496, 24.343], [10.604, 1.818, 18.537], [10.75, 7.37, 21.988], [4.24, 2.131, 21.764], [2.972, 0.705, 22.253], [9.348, 9.245, 23.861], [4.05, 7.499, 25.822], [7.033, 3.863, 20.492], [10.801, 5.78, 20.033], [4.049, 4.003, 25.823], [2.683, 3.999, 24.347], [4.376, 6.023, 21.788], [5.682, 4.119, 18.894], [1.24, 3.996, 25.869], [4.049, 0.499, 25.821], [9.299, 3.998, 25.819], [1.571, 5.748, 24.058], [5.788, 2.124, 20.223], [9.349, 2.246, 23.86], [6.492, 7.495, 25.867], [5.381, 0.03, 21.791], [6.821, 2.246, 24.058], [4.794, 1.951, 17.78], [5.347, 9.245, 25.448], [3.668, 9.371, 21.582], [2.887, 7.462, 22.258], [6.492, 0.496, 25.869], [10.741, 4.128, 21.906], [1.57, 2.246, 24.059], [1.57, 9.248, 24.059], [7.934, 3.996, 24.343], [8.204, 0.181, 22.106], [2.683, 0.498, 24.347], [9.424, 5.912, 21.756], [0.842, 2.093, 20.361], [7.933, 7.497, 24.344], [1.659, 7.36, 20.404], [0.736, 3.798, 18.508], [9.022, 0.534, 18.702], [4.098, 9.248, 23.863], [5.347, 5.746, 25.447], [6.819, 5.746, 24.056], [4.099, 5.749, 23.863], [8.158, 5.534, 20.082], [8.121, 7.584, 22.212], [1.241, 7.497, 25.871], [8.182, 3.872, 22.213], [2.936, 5.69, 20.388], [9.792, 2.338, 21.776], [3.734, 6.055, 14.642], [8.923, 3.005, 19.77], [1.241, 0.496, 25.871], [10.191, 1.103, 14.239], [6.492, 3.995, 25.869], [2.925, 3.735, 22.188], [5.38, 7.756, 21.631], [1.55, 9.325, 21.018], [3.594, 9.489, 17.19], [8.622, 5.703, 15.28], [6.607, 4.151, 15.301], [1.435, 0.396, 18.184], [10.253, 2.473, 14.983], [8.899, 3.212, 14.797], [8.461, 4.034, 17.118], [3.012, 5.594, 16.296], [9.507, 8.96, 19.992], [9.639, 1.297, 11.771], [4.924, 2.762, 18.978], [1.514, 8.231, 18.497], [8.472, 7.371, 16.343], [3.567, 2.935, 19.839], [1.771, 8.151, 10.587], [2.177, 6.268, 12.48], [8.576, 8.902, 17.583], [3.798, 6.389, 17.539], [3.622, 0.095, 19.717], [9.041, 8.313, 15.081], [1.316, 7.954, 12.488], [5.531, 4.375, 21.716], [1.717, 1.511, 12.69], [8.565, 9.593, 18.949], [1.391, 6.05, 16.251], [3.5, 8.262, 19.813], [0.766, 3.372, 14.182], [2.687, 9.62, 18.572], [8.004, 4.313, 15.676], [7.157, 9.504, 19.559], [2.32, 8.516, 13.697]]}, "run_times": ["melt and quench of 2 cells with the learned potential PET-MAD, 64 runs (176 atoms): 3,109 to 8,227 s each on 4 vCPUs (AMD EPYC, Intel Xeon).", "r²SCAN relaxation, 126 runs (176 atoms): 161 to 2,006 s each on 16 vCPUs (AMD EPYC, Intel Xeon).", "HSE06 single point, 3 runs (176 atoms): 823 to 1,023 s each on 16 vCPUs (AMD EPYC)."]}